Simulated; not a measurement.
{"formula": "La3MgZn", "space_group": "Cmcm", "property": "Bader charges", "method": {"name": "r²SCAN, with Bader's analysis of the density", "program": "our DFT code", "known_error": "In our tests on over 100 crystals, our DFT code's and VASP's mean charges of an element differed by 0.01 e in the median, and by about 0.3 e at most, in perchlorates, where our DFT code's match a calculation with all the electrons."}, "notes": ["Sites are numbered by element in the order of the structure's list, and are given only where an element's atoms differ by 0.05 e or more.", "A Bader charge is not an oxidation state: in a salt it's usually smaller, and in an alloy it also counts how the atoms share the space.", "Our own script averages the atoms' charges, and gives any maximum of the density on a bond between two like atoms of a non-metal or metalloid to those atoms.", "Electrons between the atoms, as in an electride, count as an atom's unless the density has a maximum there."], "caution": "The crystal's structure or ground state is in some doubt; see the notes after the results.", "values": {"mean_charges_e": {"La": 0.6, "Mg": -0.46, "Zn": -1.34}, "charges_of_unlike_sites_e": {"La1": 0.49, "La2": 0.86, "La3": 0.46}, "mean_basin_volumes_Å3": {"La": 32.1, "Mg": 26.0, "Zn": 31.3}}, "structure": {"cell": {"a": 5.527, "b": 20.125, "c": 5.525}, "sites": [["La", "4c", 0, 0.0644, 0.25], ["La", "4c", 0, 0.2498, 0.25], ["La", "4c", 0, 0.4343, 0.25], ["Mg", "4c", 0, 0.8442, 0.25], ["Zn", "4c", 0, 0.6569, 0.25]], "relaxed_in": "r²SCAN", "starting_structure": "a calculated one from the Alexandria database"}, "ground_state": {"method": "r²SCAN", "program": "our DFT code", "energy_above_hull_meV_per_atom": 44, "magnetic_order": "antiferromagnetic", "kind_of_order_is_decided_in_this_method": false}, "notes_on_the_results": {"notes": ["The remaining notes are on the crystal's structure and ground state.", "The magnetic order is undecided, since the lowest states are too close to rank with confidence. DFT often gives a metal weak moments that the real one lacks, so this one's may not be real."]}, "run_times": {"this_property": ["Our DFT code, r²SCAN single point with Bader charges, 2 runs (20 atoms, 160 k-points, spin-polarised): 2.6 to 3.2 min each on 16 vCPUs (AMD EPYC)."]}}